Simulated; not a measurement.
{"series": "the reactions of one O vacancy (at O76, a vacancy of O) in a stack of amorphous SiO₂ on amorphous InGaZnO₄ (model 2), by the reagent", "what_changes": "the reagent", "about": "These values are gathered from the members' own records, and the series may have further members that aren't given here. A pair of members is compared in the methods that have both. The methods disagree on it if two put it in opposite orders, each by more than any stated margin, and it's otherwise too close to tell if one is within that margin. Signs are counted likewise. A percentage is null where the mean size is within the margin. Agreement between methods doesn't show that they're right.", "quantities": [{"quantity": "the barrier from the start, in eV", "methods_and_checks": [{"for": ["H that leaves", "a proton that strips its H"], "about": "Plane-wave PAW DFT, with waves that fade out about a cutoff of 510 eV and end at 561, the one k-point (¼, ¼, ¼) and 0.01 eV of Gaussian smearing. A learned potential proposed each route, and r²SCAN and HSE06 each relaxed its ends and its elastic band, unless a member's note says otherwise. The other hybrids are single points on HSE06's path, and the other functionals on r²SCAN's. Each member has its own lowest route, so the partner atoms can differ, as well as what the series changes. A route has a start and an end. Each is this route's own local minimum, with the reactants or the products side by side, and their lowest form can lie well under it. Against 10 measured activation energies of H₂'s reaction with dangling bonds and of the H's loss, with zero-point terms, HSE06 was 0.35 eV off on average (16% of their size). That missed our marks, but beat predicting no change between like cases. The others' mean misses were: HISS 0.36 eV (17%), r²SCAN 0.39 eV (18%). At the Si and Ge of a channel, its barriers counted from H₂ in the gas were on average 0.33 eV too low (21%), and its energies to free an H atom 0.48 eV too high (18%). Some of the measured barriers count from H₂ dissolved in the oxide, which could move that first error by 0.1 eV (6%) either way. Those are all in Si, SiGe, SiC or SiO₂, and no other material's, passivant's or step's energy was checked."}, {"for": ["H₂"], "about": "Plane-wave PAW DFT, with waves that fade out about a cutoff of 510 eV and end at 561, the one k-point (¼, ¼, ¼) and 0.01 eV of Gaussian smearing. A learned potential proposed each route, and r²SCAN and HSE06 each relaxed its ends and its elastic band, unless a member's note says otherwise. The other hybrids are single points on HSE06's path, and the other functionals on r²SCAN's. Each member has its own lowest route, so the partner atoms can differ, as well as what the series changes. A route has a start and an end. Each is this route's own local minimum, with the reactants or the products side by side, and their lowest form can lie well under it. A site alone was relaxed once from the clean stack's structure, with no search for lower forms. Against 10 measured activation energies of H₂'s reaction with dangling bonds and of the H's loss, with zero-point terms, HSE06 was 0.35 eV off on average (16% of their size). That missed our marks, but beat predicting no change between like cases. The others' mean misses were: HISS 0.36 eV (17%), r²SCAN 0.39 eV (18%). At the Si and Ge of a channel, its barriers counted from H₂ in the gas were on average 0.33 eV too low (21%), and its energies to free an H atom 0.48 eV too high (18%). Some of the measured barriers count from H₂ dissolved in the oxide, which could move that first error by 0.1 eV (6%) either way. Those are all in Si, SiGe, SiC or SiO₂, and no other material's, passivant's or step's energy was checked."}], "members": [{"member": "H that leaves", "note": "The step is H in the O vacancy → the vacancy + H on a nearby anion, in a cell of charge +1. In r²SCAN another route's end, with the products placed otherwise, lies 0.53 eV under this one's, so the barrier from there is that much higher. The two paths differ in whether In24–O212 changes, so some of the functionals' spread may come from that.", "HSE06": 1.33, "HISS": 1.5, "r²SCAN": 1.35}, {"member": "H₂", "note": "The step is the O vacancy + H₂ → 2 H on its cations. In HSE06 the program warned that an end may lie above its minimum, which would make the barrier from it too low. In r²SCAN another route's end, with the products placed otherwise, lies 0.18 eV under this one's, so the barrier from there is that much higher.", "HSE06": 1.1, "HISS": 1.21, "r²SCAN": 1.09, "r²SCAN+rVV10": 1.14, "RPBE": 1.02}, {"member": "a proton that strips its H", "note": "The step is H in the O vacancy + H on a nearby anion → the vacancy + H₂, in a cell of charge +2. In r²SCAN another route's start, with the reactants placed otherwise, lies 0.45 eV under this one's, so the barrier from there is that much higher."}]}, {"quantity": "the reverse barrier, in eV", "methods_and_checks": [{"for": ["H that leaves", "a proton that strips its H"], "about": "Plane-wave PAW DFT, with waves that fade out about a cutoff of 510 eV and end at 561, the one k-point (¼, ¼, ¼) and 0.01 eV of Gaussian smearing. A learned potential proposed each route, and r²SCAN and HSE06 each relaxed its ends and its elastic band, unless a member's note says otherwise. The other hybrids are single points on HSE06's path, and the other functionals on r²SCAN's. Each member has its own lowest route, so the partner atoms can differ, as well as what the series changes. A route has a start and an end. Each is this route's own local minimum, with the reactants or the products side by side, and their lowest form can lie well under it. Against 10 measured activation energies of H₂'s reaction with dangling bonds and of the H's loss, with zero-point terms, HSE06 was 0.35 eV off on average (16% of their size). That missed our marks, but beat predicting no change between like cases. The others' mean misses were: HISS 0.36 eV (17%), r²SCAN 0.39 eV (18%). At the Si and Ge of a channel, its barriers counted from H₂ in the gas were on average 0.33 eV too low (21%), and its energies to free an H atom 0.48 eV too high (18%). Some of the measured barriers count from H₂ dissolved in the oxide, which could move that first error by 0.1 eV (6%) either way. Those are all in Si, SiGe, SiC or SiO₂, and no other material's, passivant's or step's energy was checked."}, {"for": ["H₂"], "about": "Plane-wave PAW DFT, with waves that fade out about a cutoff of 510 eV and end at 561, the one k-point (¼, ¼, ¼) and 0.01 eV of Gaussian smearing. A learned potential proposed each route, and r²SCAN and HSE06 each relaxed its ends and its elastic band, unless a member's note says otherwise. The other hybrids are single points on HSE06's path, and the other functionals on r²SCAN's. Each member has its own lowest route, so the partner atoms can differ, as well as what the series changes. A route has a start and an end. Each is this route's own local minimum, with the reactants or the products side by side, and their lowest form can lie well under it. A site alone was relaxed once from the clean stack's structure, with no search for lower forms. Against 10 measured activation energies of H₂'s reaction with dangling bonds and of the H's loss, with zero-point terms, HSE06 was 0.35 eV off on average (16% of their size). That missed our marks, but beat predicting no change between like cases. The others' mean misses were: HISS 0.36 eV (17%), r²SCAN 0.39 eV (18%). At the Si and Ge of a channel, its barriers counted from H₂ in the gas were on average 0.33 eV too low (21%), and its energies to free an H atom 0.48 eV too high (18%). Some of the measured barriers count from H₂ dissolved in the oxide, which could move that first error by 0.1 eV (6%) either way. Those are all in Si, SiGe, SiC or SiO₂, and no other material's, passivant's or step's energy was checked."}], "members": [{"member": "H that leaves", "note": "The step is H in the O vacancy → the vacancy + H on a nearby anion, in a cell of charge +1. In r²SCAN another route's end, with the products placed otherwise, lies 0.53 eV under this one's, so the barrier from there is that much higher. The two paths differ in whether In24–O212 changes, so some of the functionals' spread may come from that.", "HSE06": 0.71, "HISS": 0.77, "r²SCAN": 0.6}, {"member": "H₂", "note": "The step is the O vacancy + H₂ → 2 H on its cations. In HSE06 the program warned that an end may lie above its minimum, which would make the barrier from it too low. In r²SCAN another route's end, with the products placed otherwise, lies 0.18 eV under this one's, so the barrier from there is that much higher.", "HISS": 1.22, "r²SCAN": 0.8, "r²SCAN+rVV10": 0.79, "RPBE": 0.46}, {"member": "a proton that strips its H", "note": "The step is H in the O vacancy + H on a nearby anion → the vacancy + H₂, in a cell of charge +2. In r²SCAN another route's start, with the reactants placed otherwise, lies 0.45 eV under this one's, so the barrier from there is that much higher.", "HSE06": 0.16, "HISS": 0.19, "r²SCAN": 0.17}]}, {"quantity": "the reaction energy, in eV", "methods_and_checks": [{"for": ["H that leaves", "a proton that strips its H"], "about": "Plane-wave PAW DFT, with waves that fade out about a cutoff of 510 eV and end at 561, the one k-point (¼, ¼, ¼) and 0.01 eV of Gaussian smearing. A learned potential proposed each route, and r²SCAN and HSE06 each relaxed its ends and its elastic band, unless a member's note says otherwise. The other hybrids are single points on HSE06's path, and the other functionals on r²SCAN's. Each member has its own lowest route, so the partner atoms can differ, as well as what the series changes. A route has a start and an end. Each is this route's own local minimum, with the reactants or the products side by side, and their lowest form can lie well under it. Against 10 measured activation energies of H₂'s reaction with dangling bonds and of the H's loss, with zero-point terms, HSE06 was 0.35 eV off on average (16% of their size). That missed our marks, but beat predicting no change between like cases. The others' mean misses were: HISS 0.36 eV (17%), r²SCAN 0.39 eV (18%). At the Si and Ge of a channel, its barriers counted from H₂ in the gas were on average 0.33 eV too low (21%), and its energies to free an H atom 0.48 eV too high (18%). Some of the measured barriers count from H₂ dissolved in the oxide, which could move that first error by 0.1 eV (6%) either way. Those are all in Si, SiGe, SiC or SiO₂, and no other material's, passivant's or step's energy was checked."}, {"for": ["H₂"], "about": "Plane-wave PAW DFT, with waves that fade out about a cutoff of 510 eV and end at 561, the one k-point (¼, ¼, ¼) and 0.01 eV of Gaussian smearing. A learned potential proposed each route, and r²SCAN and HSE06 each relaxed its ends and its elastic band, unless a member's note says otherwise. The other hybrids are single points on HSE06's path, and the other functionals on r²SCAN's. Each member has its own lowest route, so the partner atoms can differ, as well as what the series changes. A route has a start and an end. Each is this route's own local minimum, with the reactants or the products side by side, and their lowest form can lie well under it. A site alone was relaxed once from the clean stack's structure, with no search for lower forms. Against 10 measured activation energies of H₂'s reaction with dangling bonds and of the H's loss, with zero-point terms, HSE06 was 0.35 eV off on average (16% of their size). That missed our marks, but beat predicting no change between like cases. The others' mean misses were: HISS 0.36 eV (17%), r²SCAN 0.39 eV (18%). At the Si and Ge of a channel, its barriers counted from H₂ in the gas were on average 0.33 eV too low (21%), and its energies to free an H atom 0.48 eV too high (18%). Some of the measured barriers count from H₂ dissolved in the oxide, which could move that first error by 0.1 eV (6%) either way. Those are all in Si, SiGe, SiC or SiO₂, and no other material's, passivant's or step's energy was checked."}], "members": [{"member": "H that leaves", "note": "The step is H in the O vacancy → the vacancy + H on a nearby anion, in a cell of charge +1. In r²SCAN another route's end, with the products placed otherwise, lies 0.53 eV under this one's, so the barrier from there is that much higher. The two paths differ in whether In24–O212 changes, so some of the functionals' spread may come from that.", "HSE06": 0.62, "HISS": 0.73, "r²SCAN": 0.75}, {"member": "H₂", "note": "The step is the O vacancy + H₂ → 2 H on its cations. In HSE06 the program warned that an end may lie above its minimum, which would make the barrier from it too low. In r²SCAN another route's end, with the products placed otherwise, lies 0.18 eV under this one's, so the barrier from there is that much higher.", "HSE06": 0.18, "HISS": -0.01, "r²SCAN": 0.29, "r²SCAN+rVV10": 0.34, "RPBE": 0.56}, {"member": "a proton that strips its H", "note": "The step is H in the O vacancy + H on a nearby anion → the vacancy + H₂, in a cell of charge +2. In r²SCAN another route's start, with the reactants placed otherwise, lies 0.45 eV under this one's, so the barrier from there is that much higher."}]}]}